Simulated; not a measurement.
{"property": "migration barrier, by several methods", "host": "ZrO2", "host_structure": "monoclinic", "defect": "interstitial Na", "charge": 1, "unpaired_electrons": 0, "definition": "The highest point of the lowest path that was found on which the guest can travel without end in at least one direction, counted from the defect's lowest form (a form is a relaxed local minimum), at a fixed charge and spin. As for diffusion in equilibrium, the path needn't pass through that form, though a guest that starts there has to get out of it first. The guest may take a host atom's site while that atom stays beside it (within 3.3 Å for the lowest form, unless the path has a lower one, and about 4.7 Å on the way, or 0.3 Å more in the larger cell). It leaves out the energy to form the defect, and any trapping at others. That path is r²SCAN's, for travel within the (-1 0 2) plane. Only this charge was tried. It needn't be the stable one at a given Fermi level.", "in_every_method": "The structures are r²SCAN's, in fixed supercells on the host's r²SCAN lattice, and the other methods' values are at those. A method shares the doubts of those that it builds on. There is no zero-point, thermal or spin–orbit term, and the two functionals have no added dispersion term. The values are for supercells with no spin polarisation, and a state with opposite moments on two parts of the defect can be lower. A charged cell has a uniform background, and no correction, which would nearly cancel in a barrier.", "check_against_measurements": "The only measured barriers of interstitials in oxides were of H, Li and He in TiO₂, SnO₂ and In₂O₃. The methods agreed far better with each other than with those. The search can miss a lower form or path, which no later method would mend, and a measured barrier can include trapping or be along a harder direction.", "methods": [{"method": "r²SCAN", "program": "dft", "how": "Plane-wave PAW DFT, on the host's r²SCAN lattice, with the supercell fixed and all atoms free. Forms were relaxed from many starts and joined by climbing-image elastic bands, in r²SCAN at 420 eV, in 96 sites with one mean-value k-point. The search then went on from its low forms and hops in 240 sites with the Γ point. In all it took 116 relaxations and 67 bands in r²SCAN. r²SCAN's barrier is from single points on the deciding structures, at 520 eV with one mean-value k-point. Those runs were made earlier, and aren't among the times below.", "known_error": "It missed 5 measured barriers in oxides by 0.42 eV on average (at worst 1.16 too low).", "barrier_eV": 2.46}, {"method": "HSE06", "program": "dft", "how": "r²SCAN's value, plus the change from r²SCAN to HSE06 in self-consistent single points, in 96 sites at 520 eV with one mean-value k-point.", "known_error": "It missed 5 measured barriers in oxides by 0.44 eV on average (at worst 1.17 too low).", "barrier_eV": 2.4}, {"method": "RPA+ on r²SCAN's orbitals", "program": "dft", "how": "r²SCAN's value, plus the change from r²SCAN to exact exchange with random-phase correlation and a local short-range correction, evaluated once on r²SCAN's orbitals. That is for the whole cell of 96 sites at 500 eV, without the cores' correlation, at the one k-point (½, ½, 0).", "known_error": "It missed 5 measured barriers in oxides by 0.47 eV on average (at worst 1.16 too low). Another k-point moved its change by up to 0.24 eV in a test with a small gap, and by 0.03 or less in four others.", "barrier_eV": 2.56, "each_run_with_its_scf": ["26.9 minutes on 32 vCPUs, with 28 GiB", "27.1 minutes on 32 vCPUs, with 28 GiB"]}, {"method": "RPA+ on HSE06's orbitals", "program": "dft", "how": "HSE06's value, plus the change from HSE06 to exact exchange with random-phase correlation and a local short-range correction, evaluated once on HSE06's orbitals. That is for the whole cell of 96 sites at 500 eV, without the cores' correlation, at the one k-point (½, ½, 0).", "known_error": "It missed 5 measured barriers in oxides by 0.47 eV on average (at worst 1.16 too low). Other k-points moved its change by up to 0.05 eV in five hops in Si and Ge.", "barrier_eV": 2.58, "each_run_with_its_scf": ["33.6 minutes on 32 vCPUs, with 40 GiB", "32.9 minutes on 32 vCPUs, with 40 GiB"]}, {"method": "CCSD(T) embedded in RPA+", "program": "dft", "how": "The value in RPA+ on HSE06's orbitals, plus the change when coupled cluster with singles, doubles and perturbative triples replaces it for a region around the defect, in the same cell and at the same k-point. It keeps about 8 to 11 virtual natural orbitals for each occupied one, with an MP2 correction for more. The rest of the crystal stays in RPA+.", "known_error": "It missed 5 measured barriers in oxides by 0.46 eV on average (at worst 1.13 too low). A larger region or more virtual orbitals moved it by up to 0.03 eV in five simple closed-shell hops.", "why_null": "It wasn't run, since a region of whole shells, with all the nearest neighbours of the atoms that change, would have over about 48 occupied orbitals, the limit that was set for these machines' memory.", "barrier_eV": null}], "structures": {"about": "r²SCAN's places in the smaller cell, in Å, of the atoms near the change, at the minimum and then at the saddle, where like atoms are paired by nearness. The saddle needn't lie beside the minimum, so the arrows needn't show a single hop, and an atom's periodic image may be nearer to the guest than the place that is shown.", "unit_cell_ang": [[5.154, 0.0, 0.0], [0.0, 5.226, 0.0], [-0.872, 0.0, 5.259]], "supercell_ang": [[-1.744, 0.0, 10.518], [9.436, 0.0, 5.259], [-0.872, 10.451, 5.259]], "atoms": ["Na 0.00 0.00 0.00 → -0.33 -1.06 0.05", "Zr -0.70 -2.70 -0.82 → 0.20 -2.47 -2.13", "O -1.82 -1.06 0.49 → -2.19 -0.78 0.66", "O 0.48 -4.18 -1.52 → 0.49 -4.32 -1.50", "O 1.12 -1.61 -0.60 → 1.42 -1.78 -0.69", "O -1.32 -1.10 -2.12 → -1.32 -1.09 -2.08", "O 0.59 1.17 -1.58 → 0.47 0.93 -1.39", "O 0.92 -3.28 -4.13 → 0.85 -3.22 -3.95", "O 0.06 -3.28 1.10 → 0.06 -3.16 1.28", "O -2.28 -3.76 0.19 → -2.43 -3.78 0.30", "O 1.51 -0.65 -3.18 → 1.35 -0.85 -3.06", "O -1.84 -3.66 -2.43 → -1.69 -3.65 -2.56", "O 0.55 -0.65 2.09 → 0.57 -0.60 2.02", "O 0.02 1.92 1.12 → 0.00 2.00 1.16", "Zr -1.30 0.47 2.04 → -1.24 0.56 1.97", "O -2.28 1.46 0.23 → -2.30 1.58 0.18", "Zr 2.37 -0.01 -1.33 → 2.35 0.05 -1.23", "Zr 1.79 -2.19 1.39 → 1.83 -2.28 1.44", "Zr -0.72 2.67 -0.80 → -0.71 2.59 -0.82", "Zr -0.26 -4.81 -3.43 → -0.29 -5.02 -3.52", "Zr -2.97 -0.01 -1.20 → -3.01 0.00 -1.15", "O -0.94 -1.06 -4.79 → -0.96 -1.09 -4.73", "Zr 2.66 -2.20 -3.88 → 2.80 -2.19 -3.95", "O 2.87 1.46 0.16 → 2.92 1.50 0.19", "Zr -0.25 0.45 -3.42 → -0.32 0.48 -3.41", "Zr -2.51 -2.18 -3.83 → -2.59 -2.21 -3.85"]}, "run_times": ["r²SCAN single point, in the DFT code, 2 runs (97 atoms): 12 to 13 s each on 16 vCPUs (AMD EPYC).", "HSE06 single point, in the DFT code, 2 runs (97 atoms): 77 to 78 s each on 16 vCPUs (AMD EPYC).", "RPA+ single point on r²SCAN's orbitals, in the DFT code, 2 runs (97 atoms): 1,616 to 1,627 s each on 32 vCPUs (AMD EPYC).", "RPA+ single point on HSE06's orbitals, in the DFT code, 2 runs (97 atoms): 1,976 to 2,020 s each on 32 vCPUs (AMD EPYC)."]}